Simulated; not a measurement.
{"formula": "C6H5N2Cl", "space_group": "P-1", "property": "spin–orbit splittings at the band edges", "method": {"name": "r²SCAN with spin–orbit coupling", "program": "dft", "known_error": "In our tests on 11 semiconductors with no atom heavier than tellurium, r²SCAN's split-off energies were typically 5% under the measured ones (in Carrier and Wei, arXiv:cond-mat/0403409), while its gaps are usually too narrow, and its spin splittings have had only one test against measurement (Sakano et al., arXiv:1205.3005)."}, "notes": ["The bands, and so the gap, were made self-consistent with spin–orbit coupling, with no atom moved.", "The crystal has an inversion, which with time reversal keeps every level twofold, so no band's spins are split.", "Coordinates of k are in the reciprocal axes of the conventional cell.", "The remaining notes are on the crystal's structure and ground state.", "In a crystal of molecules, the gap in r²SCAN+rVV10 was typically 35 to 45% narrower than by G₀W₀ in our tests."], "values": {"r²SCAN_gap_without_the_coupling_eV": 2.62, "r²SCAN_gap_with_the_coupling_eV": 2.61, "valence_top_at": "near k = (−0.17, 0.17, 0.42)", "conduction_bottom_at": "near k = (0.46, 0.25, 0.54)", "valence_spin_splitting_meV": 0, "valence_spin_splitting_coefficient_α_eV_Å": 0, "conduction_spin_splitting_meV": 0, "conduction_spin_splitting_coefficient_α_eV_Å": 0}, "structure": {"cell": {"a": 6.291, "b": 7.283, "c": 8.121, "alpha": 64.29, "beta": 69.93, "gamma": 76.06}, "sites": [["C", "2i", 0.1102, 0.1821, 0.1339], ["C", "2i", 0.1129, 0.7236, 0.8616], ["C", "2i", 0.1416, 0.6792, 0.5805], ["C", "2i", 0.1991, 0.1631, 0.2741], ["C", "2i", 0.2113, 0.6933, 0.0072], ["C", "2i", 0.2403, 0.6524, 0.7185], ["H", "2i", 0.1493, 0.2145, 0.516], ["H", "2i", 0.2104, 0.1294, 0.0212], ["H", "2i", 0.2298, 0.6323, 0.4626], ["H", "2i", 0.3691, 0.0899, 0.2841], ["H", "2i", 0.4112, 0.5764, 0.7142], ["N", "2i", 0.0715, 0.231, 0.4115], ["N", "2i", 0.2942, 0.6595, 0.1256], ["Cl", "2i", 0.3202, 0.1841, 0.6804]], "relaxed_in": "r²SCAN+rVV10", "starting_structure": "a measured one from the Crystallography Open Database"}, "ground_state": {"method": "r²SCAN+rVV10", "program": "dft", "energy_above_hull_meV_per_atom": 303, "magnetic_order": "none"}, "notes_on_the_results": {"notes": ["Without the coupling, neither edge is a threefold level that lies clear of the other bands, so no split-off energy is given.", "The remaining notes are on the crystal's structure and ground state.", "Its volume ends 11% smaller than in the measured structure from which it began. The calculation leaves out thermal and zero-point expansion."]}, "run_times": {"this_property": ["r²SCAN single point, 2 runs (28 atoms): 5 s (36 k-points) and 6 s (150 k-points) on 16 vCPUs (AMD EPYC).", "r²SCAN single point with band energies, 3 runs (28 atoms, 36 k-points): from 5 s (bands at 15 k-points) to 8 s (bands at 146 k-points) on 16 vCPUs, summing to 20 s.", "r²SCAN+SOC single point with band energies (28 atoms, 36 k-points, with a search for the band edges over many further k-points): 28 s on 16 vCPUs (AMD EPYC).", "Together these used 16 vCPU-minutes."]}}